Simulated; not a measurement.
{"formula": "PrPt2B2C", "space_group": "I4/mmm", "property": "orbital make-up of the electronic states", "method": {"name": "r²SCAN, with Löwdin's projections of the states", "program": "our DFT code", "known_error": "In our tests on 61 crystals, our DFT code and VASP agreed within 0.05 eV on a centre and 1 point on a share nine times in ten, but another choice of orbitals often changes a share by 10 to 60% of itself, and typically moves a centre by 0.1 eV, or by 0.3 for an early metal's d and 0.7 for a metal's p."}, "notes": ["Our DFT code projects the states on free atoms' orbitals, made orthogonal by Löwdin's method, and our own script averages over energy, so counts and shares are approximate.", "A shell's centre is the mean energy of the middle 80% of its filled states, over all its element's atoms, and its marks are the means around their 10% and 90% points. Its count includes its share of the bonds, so a formally empty shell has one too.", "Energies are from the Fermi level, and states are counted down to −12 eV, or −17 for Pr 5d, B 2p and C 2p. A shell may have gaps between its marks, so its centre is a mean and needn't be a level. Weight in a distant band can pull a mark far out, and the centre too.", "Densities of states are of both spins, and are converged to about 5%, except beside narrow peaks and in dips. Those at the Fermi level are averaged over about 0.1 eV, so beside a steep edge they take in its tail.", "The rest of the states lies in shells that aren't named, such as most elements' outer s, or in no orbital, as between the atoms. Most metals' empty p shells aren't projected on, so their neighbours' counts and shares take in part of that weight.", "The d shell of Pr is wide enough to take in part of the neighbours' states, so its weight in the filled states and at the Fermi level can be too high.", "These states are calculated without spin–orbit coupling, which would split Pt 5d.", "The remaining notes are on the crystal's structure and ground state.", "Pr is calculated as trivalent, with its 4f electrons held in the core, so their moment and levels are left out. Its PAW file is pslibrary's, regenerated with an added f projector that was set by agreement with VASP.", "The ground state's values with spin–orbit coupling are our DFT code's without it, plus the changes that VASP finds in r²SCAN, since our DFT code can't add it with our PAW files that hold 4f electrons in the core."], "structure": {"cell": {"a": 3.857, "c": 10.762}, "sites": [["Pr", "2a", 0, 0, 0], ["Pt", "4d", 0, 0.5, 0.25], ["B", "4e", 0, 0, 0.3622], ["C", "2b", 0, 0, 0.5]], "relaxed_in": "r²SCAN", "starting_structure": "a calculated one from the Materials Project"}, "values": {"filled_shells": {"Pr 5d": {"electrons_per_atom": 1.9, "centre_eV": -3.67, "lower_mark_eV": -10.1, "upper_mark_eV": -0.5}, "Pt 5d": {"electrons_per_atom": 8.8, "centre_eV": -4.53, "lower_mark_eV": -7.2, "upper_mark_eV": -2.3}, "B 2p": {"electrons_per_atom": 2.5, "centre_eV": -5.65, "lower_mark_eV": -9.5, "upper_mark_eV": -2.0}, "C 2p": {"electrons_per_atom": 3.4, "centre_eV": -4.62, "lower_mark_eV": -9.8, "upper_mark_eV": -1.6}}, "states_at_the_fermi_level_per_eV_per_atom": 0.35, "mean_states_per_eV_per_atom_in_ranges_from_the_fermi_level": {"−1.5 to 0 eV": 0.21, "−0.3 to 0 eV": 0.31, "0 to 0.3 eV": 0.37, "0 to 1.5 eV": 0.34}, "shares_at_the_fermi_level_percent": {"Pr 5d": 28, "Pt 5d": 26, "B 2p": 19, "C 2p": 7, "the rest": 20}, "states_at_the_fermi_level_per_eV_per_atom_of_its_element": {"Pr 5d": 0.58, "Pt 5d": 0.27, "B 2p": 0.19, "C 2p": 0.14}}, "ground_state": {"method": "r²SCAN", "program": "our DFT code", "energy_above_hull_meV_per_atom": 13, "magnetic_order_without_4f_moments": "none"}, "notes_on_the_results": {"notes": ["Within 1.5 eV of the Fermi level the density of states, per eV and atom and averaged over about 0.1 eV, is highest (0.46) at +0.50 eV. It stays above half of that from −0.28 to +1.33 eV. Within 1.5 eV of the Fermi level it is lowest (0.14) at −0.55 eV."]}, "run_times": {"this_property": ["Our DFT code, r²SCAN single point with density of states (6 atoms, 10×10×10 k-mesh, 18×18×18 k-mesh for the density of states): 9 s on 16 vCPUs (AMD EPYC)."]}}